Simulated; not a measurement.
{"formula": "BaSO4", "space_group": "Pnma", "property": "point defect", "of": {"defect": "Sm on Ba's site"}, "method": {"name": "r²SCAN supercell at one k-point, searched from several starting structures in PBEsol, relaxed in VASP, given its energies by single points in our DFT code, corrected for its size, and set against HSE06's band edges, with the 4f electrons of Sm held in the core, as many as Sm³⁺ has", "program": "VASP 6.6.1 for the supercells' structures, with our DFT code for their energies, our DFT code for the band edges and the permittivity, and pydefect 0.10.1 for the correction", "known_error": "This sort of defect wasn't checked systematically, but donors' levels deeper than 0.1 eV were 0.4 eV from measured ones on average, and anion vacancies' 0.6 eV; any level at which the 4f shell of Sm gains or loses an electron is missing, and so is any charge that needs one; formation energies were 0.5 eV off for Schottky and Frenkel pairs, nearly all in halides, and a like calculation of neutral oxygen vacancies was 0.8 eV off. All those tests but the oxygen vacancies' had VASP's energies for the supercells, and not our DFT code's. The cells weren't relaxed again in our DFT code, which would usually change the energies only slightly."}, "notes": ["Charges from +1 to −3 were calculated, in a supercell of 96 atoms whose images lie 11.4 Å apart. There, at one mean-value k-point, away from Γ, VASP relaxed 21 defect structures with PBEsol, and then, with r²SCAN, the best at each charge that the defect held. A relaxation stops, often at its first step in the second functional, once it is predicted to gain under 4 meV more in the first or 8 meV in the second, and that gain is counted. One that runs out of steps may have up to 50 meV left. The size correction (after Kumagai and Oba) uses a static permittivity of 8.5 to 16.0 by axis.", "The competing phases have Sm only as trivalent, so a real phase with another valence could raise the defect's least cost.", "The remaining notes are on the crystal's structure and ground state.", "The gap in r²SCAN is typically 20 to 30% too narrow, by our tests."], "caution": "Some of these results are doubtful; see the notes after them.", "structure": {"cell": {"a": 8.905, "b": 5.454, "c": 7.177}, "sites": [["Ba", "4c", 0.1845, 0.25, 0.1578], ["S", "4c", 0.0635, 0.25, 0.6906], ["O", "4c", 0.1851, 0.25, 0.5502], ["O", "4c", 0.4135, 0.25, 0.8941], ["O", "8d", 0.0807, 0.0291, 0.8115]], "relaxed_in": "r²SCAN", "starting_structure": "a measured one from the Crystallography Open Database"}, "values": {"host_band_gap_eV": 8.12, "stable_charges": [1, -1, -3], "transition_levels": [{"charges": "+1/-1", "above_valence_band_eV": 4.99, "below_conduction_band_eV": 3.13}, {"charges": "-1/-3", "above_valence_band_eV": 5.91, "below_conduction_band_eV": 2.21}], "formation_energy_with_fermi_level_at_valence_band_top_eV": {"+1": -2.89, "-1": 7.1, "-3": 18.91}, "formation_energy_with_fermi_level_in_mid_gap_eV": 1.17, "growth_for_these_energies": {"favours_the_defect": "most", "chemical_potentials_from_elements_at_0_K_eV": {"Sm": -6.74, "Ba": -6.07}, "in_equilibrium_with": ["elemental S", "solid Sm₂(SO₄)₃ from the Materials Project", "solid Sm₂O₂(SO₄) (structure by analogy)"]}}, "ground_state": {"method": "r²SCAN", "program": "our DFT code", "energy_above_hull_meV_per_atom": 0, "magnetic_order": "none"}, "notes_on_the_results": {"notes": ["Aligned by the mean electrostatic potential, HSE06's valence-band top lies 0.84 eV below r²SCAN's, and its conduction-band bottom 0.32 eV above r²SCAN's, whose gap is 6.96 eV with the supercell's settings. Unless it is said below, a deep level stays put while those edges move, so its depth changes by that edge's shift.", "The formation energies and levels are from single points in our DFT code with r²SCAN, at the same k-point, on the structures that VASP relaxed: the perfect cell's and the defect's at charges of +1, 0, −1, −2 and −3. The elements' energies are our DFT code's too, as the chemical potentials are. The structures, the spins and the orbitals that decide which states count are VASP's. So are r²SCAN's own gap and band edges above, and the energy by which the perfect crystal traps a carrier, which therefore compares only roughly with the energies here. Our DFT code holds the 4f electrons of Sm in the core too, with an f projector that was set by agreement with VASP.", "The level (+1/−1) takes more than one electron at once (negative U), and there the charge 0 lies 1.41 eV higher. The level (−1/−3) takes more than one electron at once (negative U), and there the charge −2 lies 1.23 eV higher.", "At a charge of +1, it has 10 O at 2.48 to 3.37 Å, where Ba had 12 O at 2.78 to 3.33 Å (of which 2 O are now 3.43 to 3.73 Å away). At a charge of −1, it has 9 O at 2.03 to 3.53 Å, where Ba had 12 O at 2.78 to 3.33 Å (of which 3 O are now 3.27 to 3.74 Å away), and lies 0.3 Å off the site, and one O atom has moved 1.3 Å off its site. At a charge of −3, it has 6 O at 2.09 to 3.25 Å, where Ba had 12 O at 2.78 to 3.33 Å (of which 6 O are now 3.03 to 4.06 Å away), and lies 0.9 Å off the site, and 3 O atoms have moved 0.9 to 1.0 Å off their sites.", "At a charge of −3 at least one starting structure didn't settle, or rearranged the whole cell, and is left out. The 4f electrons of Sm are held in the core, so any band edge, level or trapping that they would bring is left out.", "With the Fermi level at the valence-band top, the formation energy is 3.52 eV at a charge of 0 and 14.23 eV at −2. By these runs those charges are never stable.", "O₂ is taken as no richer than at 1000 K and 1 bar, and all else is at 0 K. With the Fermi level less than 2.89 eV above the valence-band top, or less than 1.81 eV below the conduction-band bottom, its energy is below zero, so it would form until it had pushed the Fermi level back.", "The size correction reaches 1.5 eV, so the energy at a charge of −3 is less sure. By this method, the last electron at a charge of −3 is bound hardly more deeply, if at all, than one that traps itself in the perfect crystal, which gains 2.20 eV with its self-interaction avoided. So it may belong or pass to the host, and that charge may not be stable. This Sm has its usual valence at a charge of +1, so at −1 and −3 the last electrons may be trapped on the host's atoms beside it. Only the nearest neighbours are listed, so longer bonds may be left out. HSE06 often makes so wide a gap too narrow, by a few tenths of an eV or, in the widest, by over 2 eV, so levels may lie further from one edge or both than is given, and one just inside the true gap may be missed. The edges' error also passes into the formation energies of charged states, and of those with a shallow or localised carrier.", "The remaining notes are on the crystal's structure and ground state.", "Learned potentials relaxed some other structures of this formula and put them higher, and DFT didn't calculate them, so one may still be lower."]}, "run_times": {"this_property": ["Our DFT code, r²SCAN single point, 2 runs: 12 s (24 atoms, 36 k-points) and 39 s (96 atoms, 1 k-point) on 4 vCPUs.", "Our DFT code, r²SCAN single point, 5 runs (96 atoms, 1 k-point): from 20 s (charged cell) to 42 s (spin-polarised) on 16 vCPUs (Intel Xeon), summing to 2.6 min.", "Our DFT code, HSE06 single point with band energies (24 atoms, 16 k-points, bands at 2 k-points): 74 s on 16 vCPUs (AMD EPYC).", "Our DFT code, r²SCAN single point with band energies (24 atoms, 64 k-points, bands at 4 k-points): 21 s on 4 vCPUs (AMD EPYC).", "Our DFT code, r²SCAN DFPT Γ-point phonons, permittivity and Born charges with their ground state (24 atoms, 36 k-points, further k-points of its own for the field's response): 50 s on 16 vCPUs (AMD EPYC).", "pydefect, finite-size charge corrections, 21 runs: 2 to 3 s each on 4 vCPUs, summing to 48 s.", "Its runs, timed or not, include those on the perfect crystal, and any on an element, but not those behind its hull of competing phases."]}}